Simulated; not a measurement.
{"formula": "Ag2HgSiTeS3", "space_group": "Cm", "property": "Pockels effect", "method": {"name": "r²SCAN perturbation theory for χ⁽²⁾, the Raman tensors and the Born charges, and r²SCAN+rVV10 finite displacements for the vibrations at Γ, in a clamped cell at 0 K and at low optical frequency", "program": "The DFT code, with our own scripts for combining those by Veithen, Gonze and Ghosez's formula", "known_error": "In our tests on three crystals whose gaps in r²SCAN are under 1.5 eV, CdSe's r was 0.9 times the measured one, GaAs's 1.4 times, and CuCl's had the wrong sign."}, "notes": ["r is in Voigt's notation, with x along a, y along b and z normal to both. Symmetry gives the entries that aren't listed, and all change sign in the inverted crystal.", "Each largest value is over all polarisations of the light and directions of the field. The field's sense, which isn't given, is the one that makes r positive, and its parts' signs follow that.", "A field E changes the refractive index n by −n³rE/2.", "The electrons' and the ions' parts are given for the six largest entries only.", "The tests that give the known error had no compound of Hg.", "The values leave out spin–orbit coupling.", "The remaining notes are on the crystal's structure and ground state.", "r²SCAN+rVV10 puts Cu's and Ag's filled d levels too high, so such a compound's gap is typically 0.6 to 1.1 eV too narrow, and can close."], "values": {"largest_r_pm_per_V": 12.4, "largest_n3r_pm_per_V": 300, "largest_n3r_over_the_permittivity_along_the_field_pm_per_V": 22.8, "of_the_largest_r": {"light_polarised": "at θ = 61° from z and φ = 0° from x", "field": "at θ = 54° from z and φ = 0° from x", "electrons_part_pm_per_V": 7.09, "ions_part_pm_per_V": 5.33, "clamped_permittivity_along_the_field": 13.4, "vibrations_that_give_most": [{"frequency_cm-1": 32, "part_pm_per_V": 3.01, "kinetic_energy": "47% on Hg and 37% on Ag"}, {"frequency_cm-1": 221, "part_pm_per_V": 0.93, "kinetic_energy": "76% on S and 14% on Te"}, {"frequency_cm-1": 45, "part_pm_per_V": 0.89, "kinetic_energy": "49% on Hg, 27% on Ag and 14% on Te"}]}, "of_the_largest_n3r_over_the_permittivity": {"light_polarised": "at θ = 65° from z and φ = 0° from x", "field": "at θ = 41° from z and φ = 0° from x", "refractive_index": 2.894, "r_pm_per_V": 12.1, "electrons_part_pm_per_V": 6.69, "ions_part_pm_per_V": 5.39, "clamped_permittivity_along_the_field": 12.8, "vibrations_that_give_most": [{"frequency_cm-1": 32, "part_pm_per_V": 3.03, "kinetic_energy": "47% on Hg and 37% on Ag"}, {"frequency_cm-1": 45, "part_pm_per_V": 1.07, "kinetic_energy": "49% on Hg, 27% on Ag and 14% on Te"}]}, "r_pm_per_V": {"r42": 8.8, "r11": -7.03, "r13": -5.82, "r51": -5.13, "r53": -3.29, "r23": 3.14, "r21": 2.14, "r31": -1.21, "r62": -0.71, "r33": -0.49}, "electrons_parts_pm_per_V": {"r42": -0.88, "r11": -3.9, "r13": -2.35, "r51": -2.65, "r53": -2.23, "r23": -0.88}, "ions_parts_pm_per_V": {"r42": 9.68, "r11": -3.14, "r13": -3.47, "r51": -2.47, "r53": -1.06, "r23": 4.03}, "refractive_indices_for_light_polarised": {"at θ = 4° from z and φ = 180° from x": 2.734, "along b": 2.737, "at θ = 86° from z and φ = 0° from x": 2.918}}, "structure": {"cell": {"a": 8.231, "b": 7.89, "c": 7.065, "beta": 124.13}, "sites": [["Ag", "4b", 0, 0.2003, 0], ["Hg", "2a", 0.4474, 0, 0.4881], ["Si", "2a", 0.9356, 0, 0.4558], ["Te", "2a", 0.3026, 0, 0.7521], ["S", "2a", 0.8252, 0, 0.6646], ["S", "4b", 0.3562, 0.2822, 0.2413]], "relaxed_in": "r²SCAN+rVV10", "starting_structure": "a calculated one from the Open Quantum Materials Database"}, "ground_state": {"method": "r²SCAN+rVV10", "program": "dft", "energy_above_hull_meV_per_atom": 68, "magnetic_order": "none"}, "notes_on_the_results": {"notes": ["The electrons' response keeps r²SCAN's own gap, which is about 0.6 eV on its k-mesh, though a mesh can miss the band edges. The cell is clamped, as above its acoustic resonances, so the part that a piezoelectric strain adds is left out.", "The product n³r is largest for about the same light and field as r."]}, "run_times": {"this_property": ["r²SCAN DFPT Raman tensors and χ⁽²⁾ with their ground state (8 atoms, 4×4×4 k-mesh, 1,089-point k-mesh for the density and further k-points of its own for the field's response): 13 min on 16 vCPUs (AMD EPYC).", "r²SCAN+rVV10 finite-difference Γ-point phonons with their ground state, 2 runs (8 atoms): 2.5 min (200 k-points) and 10 min (768 k-points) on 16 vCPUs (AMD EPYC).", "r²SCAN DFPT permittivity and Born charges with their ground state (8 atoms, 200 k-points, 600-point k-mesh for the density and further k-points of its own for the field's response): 2.4 min on 16 vCPUs (AMD EPYC).", "Together these used 7.5 vCPU-hours."]}}